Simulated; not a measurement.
{"formula": "NbVO4", "space_group": "C2/m", "property": "infrared spectrum", "method": {"name": "r²SCAN+U (U = 1 eV on V), from the harmonic vibrations at Γ and the Born charges, with those charges from Berry phases, and with the electronic permittivity in HSE06", "program": "dft", "known_error": "In our tests of r²SCAN on 200 measured infrared and Raman lines of 41 crystals, half of the frequencies were within 1.6% and nine in ten within 7%, soft ones worst, but no intensity was compared with a measurement; none of those tests was on a magnet."}, "notes": ["In our tests HSE06's electronic permittivity was 5% below the measured one in MnO, and 7 to 25% below PBEsol+U's in four oxides.", "By symmetry, the optical modes are 12Ag + 6Bg, seen in Raman spectra alone; and 5Au + 10Bu, seen in infrared spectra alone.", "Only a few kinds of bond are examined in naming a mode's motion, so it may also stretch others.", "The magnetic order has less symmetry than the atoms, and the modes are averaged over its domains, so any splitting that it causes is left out.", "The lines are at their harmonic, transverse frequencies. Stability away from Γ wasn't calculated. Intensities are areas, averaged over directions and for a mole of the formula as it's written. A relative one has the largest as 100, and is null where symmetry forbids the line. Brackets give the direction of the field that is absorbed. Only the main shares of the kinetic energy are given.", "The remaining notes are on the crystal's structure and ground state.", "In our tests on oxides, the gap in r²SCAN with a U missed measured ones by 0.5 eV on average, and was about as often too wide as too narrow.", "r²SCAN+U can choose the wrong magnetic order, or give one to a crystal that really has none."], "values": {"infrared_active_lines": 15, "strongest_line_cm-1": 473, "its_intensity_km_per_mol": 2607, "total_intensity_km_per_mol": 8828, "highest_polar_longitudinal_frequency_cm-1": 964, "lines": [{"frequency_cm-1": 105, "symmetry": "Bg", "relative_intensity": null, "raman_active": true, "kinetic_energy": "Nb 86%"}, {"frequency_cm-1": 148, "symmetry": "Ag", "relative_intensity": null, "raman_active": true, "kinetic_energy": "Nb 64%, O 24%"}, {"frequency_cm-1": 158, "symmetry": "Ag", "relative_intensity": null, "raman_active": true, "kinetic_energy": "O 52%, V 28%, Nb 19%"}, {"frequency_cm-1": 169, "symmetry": "Au (∥ b)", "relative_intensity": 6, "raman_active": false, "kinetic_energy": "V 46%, Nb 45%"}, {"frequency_cm-1": 196, "symmetry": "Ag", "relative_intensity": null, "raman_active": true, "kinetic_energy": "O 40%, Nb 39%, V 21%"}, {"frequency_cm-1": 200, "symmetry": "Bg", "relative_intensity": null, "raman_active": true, "kinetic_energy": "O 56%, V 41%"}, {"frequency_cm-1": 234, "symmetry": "Bu (⊥ b)", "relative_intensity": 2, "raman_active": false, "kinetic_energy": "O 87%"}, {"frequency_cm-1": 252, "symmetry": "Bg", "relative_intensity": null, "raman_active": true, "kinetic_energy": "O 50%, V 48%"}, {"frequency_cm-1": 254, "symmetry": "Au (∥ b)", "relative_intensity": 6, "raman_active": false, "kinetic_energy": "O 93%"}, {"frequency_cm-1": 258, "symmetry": "Bg", "relative_intensity": null, "raman_active": true, "kinetic_energy": "O 94%"}, {"frequency_cm-1": 264, "symmetry": "Bu (⊥ b)", "relative_intensity": 13, "raman_active": false, "kinetic_energy": "O 77%, V 23%"}, {"frequency_cm-1": 272, "symmetry": "Au (∥ b)", "relative_intensity": 15, "raman_active": false, "kinetic_energy": "O 86%"}, {"frequency_cm-1": 278, "symmetry": "Ag", "relative_intensity": null, "raman_active": true, "kinetic_energy": "O 66%, V 26%"}, {"frequency_cm-1": 307, "symmetry": "Bu (⊥ b)", "relative_intensity": 6, "raman_active": false, "kinetic_energy": "O 48%, Nb 29%, V 23%"}, {"frequency_cm-1": 313, "symmetry": "Bu (⊥ b)", "relative_intensity": 6, "raman_active": false, "kinetic_energy": "O 78%, V 15%"}, {"frequency_cm-1": 351, "symmetry": "Ag", "relative_intensity": null, "raman_active": true, "kinetic_energy": "V 53%, O 40%"}, {"frequency_cm-1": 360, "symmetry": "Bu (⊥ b)", "relative_intensity": 8, "raman_active": false, "kinetic_energy": "V 56%, Nb 25%, O 19%"}, {"frequency_cm-1": 370, "symmetry": "Ag", "relative_intensity": null, "raman_active": true, "kinetic_energy": "O 59%, V 34%"}, {"frequency_cm-1": 396, "symmetry": "Bu (⊥ b)", "relative_intensity": 49, "raman_active": false, "kinetic_energy": "O 78%, Nb 16%"}, {"frequency_cm-1": 399, "symmetry": "Ag", "relative_intensity": null, "raman_active": true, "kinetic_energy": "O 90%"}, {"frequency_cm-1": 426, "symmetry": "Ag", "relative_intensity": null, "raman_active": true, "kinetic_energy": "O 69%, Nb 25%"}, {"frequency_cm-1": 439, "symmetry": "Bu (⊥ b)", "relative_intensity": 34, "raman_active": false, "kinetic_energy": "O 71%, V 20%"}, {"frequency_cm-1": 448, "symmetry": "Ag", "relative_intensity": null, "raman_active": true, "kinetic_energy": "O 95%"}, {"frequency_cm-1": 464, "symmetry": "Ag", "relative_intensity": null, "raman_active": true, "kinetic_energy": "O 85%"}, {"frequency_cm-1": 473, "symmetry": "Au (∥ b)", "relative_intensity": 100, "raman_active": false, "kinetic_energy": "O 84%", "motion": "stretches Nb–O"}, {"frequency_cm-1": 479, "symmetry": "Bu (⊥ b)", "relative_intensity": 3, "raman_active": false, "kinetic_energy": "O 93%"}, {"frequency_cm-1": 502, "symmetry": "Bg", "relative_intensity": null, "raman_active": true, "kinetic_energy": "O 91%", "motion": "stretches Nb–O"}, {"frequency_cm-1": 614, "symmetry": "Au (∥ b)", "relative_intensity": 12, "raman_active": false, "kinetic_energy": "O 97%", "motion": "stretches Nb–O"}, {"frequency_cm-1": 633, "symmetry": "Bg", "relative_intensity": null, "raman_active": true, "kinetic_energy": "O 98%", "motion": "stretches Nb–O"}, {"frequency_cm-1": 685, "symmetry": "Ag", "relative_intensity": null, "raman_active": true, "kinetic_energy": "O 86%", "motion": "stretches Nb–O"}, {"frequency_cm-1": 751, "symmetry": "Bu (⊥ b)", "relative_intensity": 43, "raman_active": false, "kinetic_energy": "O 93%", "motion": "stretches Nb–O"}, {"frequency_cm-1": 845, "symmetry": "Ag", "relative_intensity": null, "raman_active": true, "kinetic_energy": "O 95%", "motion": "stretches Nb–O"}, {"frequency_cm-1": 856, "symmetry": "Bu (⊥ b)", "relative_intensity": 36, "raman_active": false, "kinetic_energy": "O 94%", "motion": "stretches Nb–O"}]}, "structure": {"cell": {"a": 12.576, "b": 3.825, "c": 6.707, "beta": 107.75}, "sites": [["Nb", "4i", 0.1028, 0, 0.229], ["V", "4i", 0.1998, 0, 0.812], ["O", "4i", 0.0537, 0, 0.8631], ["O", "4i", 0.1398, 0, 0.5104], ["O", "4i", 0.2559, 0, 0.1423], ["O", "4i", 0.3646, 0, 0.7974]], "relaxed_in": "r²SCAN+U (U = 1 eV on V)", "starting_structure": "a calculated one from the Alexandria database"}, "ground_state": {"method": "r²SCAN+U", "program": "dft", "energy_above_hull_meV_per_atom": 0, "magnetic_order": "antiferromagnetic"}, "notes_on_the_results": {"notes": ["The Born charges, as means over directions and each element's atoms, are 6.23 for Nb, 4.06 for V and −2.57 for O. A line's dipole needn't follow from the mean Born charges, since their principal values run from −5.52 to −0.74 for O."]}, "run_times": {"this_property": ["r²SCAN+U finite-difference Γ-point phonons with their ground state (24 atoms, 48 k-points, spin-polarised): 50 min on 16 vCPUs (Intel Xeon).", "r²SCAN+U single point with Berry-phase polarisation, 37 runs (24 atoms, 100 k-points, spin-polarised): 48 s to 4.1 min each on 16 vCPUs, summing to 54 min.", "HSE06 single point (24 atoms, 18 k-points, spin-polarised): 5.1 min on 16 vCPUs (Intel Xeon).", "HSE06 DFPT permittivity and Born charges with their ground state (24 atoms, 18 k-points, further k-points of its own for the field's response, spin-polarised): 6.3 min on 32 vCPUs (Intel Xeon).", "Together these used 33 vCPU-hours."]}}